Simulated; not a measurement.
{"formula": "MgHgSeS", "space_group": "R3m", "property": "second-order optical susceptibility", "method": {"name": "r²SCAN perturbation theory to third order, for the electrons at low frequency with the ions held, on the structure from r²SCAN+rVV10", "program": "The DFT code, with our own scripts for the figures over directions", "known_error": "In our tests on CdTe, ZnGeP₂, GaAs and ZnO, whose gaps in r²SCAN are under 1.5 eV, the largest entries were 1.2, 1.2, 1.35 and 3.2 times those measured with infrared light (ZnO's by Zu et al., arXiv:2304.14532), and a smaller entry was far rougher."}, "notes": ["The response has local fields but no excitons, and keeps r²SCAN's own gap, which is about 0.8 eV on its k-mesh, though a mesh can miss the band edges.", "d is half of χ⁽²⁾, in Voigt's notation with x along a and z along c. Symmetry, and Kleinman's at low frequency, gives the entries that aren't listed, and all change sign in the inverted crystal.", "A powder's d is Kurtz and Perry's root mean square over orientations, which ignores phase matching. The largest d is a size, without its sign.", "The tests that give the known error had no compound of Hg.", "The values leave out spin–orbit coupling.", "The remaining notes are on the crystal's structure and ground state.", "Without spin–orbit coupling, a narrow gap in r²SCAN+rVV10 of a compound of Sb, Te, Hg or Tl can be too wide as well as too narrow."], "values": {"powder_d_pm_per_V": 45.4, "largest_d_with_pump_and_harmonic_polarised_alike_pm_per_V": 59.2, "light_polarised_for_that_d": "at θ = 62° from z and φ = 30° from x", "d_pm_per_V": {"d33": -48.2, "d22": 44.2, "d31": -21.7}, "refractive_indices_for_light_polarised": {"across c": 2.632, "along c": 2.438}, "miller_ratio_pm_per_V": 0.259}, "structure": {"cell": {"a": 4.172, "c": 20.421}, "sites": [["Mg", "3a", 0, 0, 0], ["Hg", "3a", 0, 0, 0.4888], ["Se", "3a", 0, 0, 0.8739], ["S", "3a", 0, 0, 0.3639]], "relaxed_in": "r²SCAN+rVV10", "starting_structure": "a calculated one from the Alexandria database"}, "ground_state": {"method": "r²SCAN+rVV10", "program": "dft", "energy_above_hull_meV_per_atom": 99, "magnetic_order": "none"}, "notes_on_the_results": {"notes": ["Miller's ratio is the powder's d over the cube of the mean linear susceptibility. The run bounds its own numerical error at 0.02 pm/V in an entry of d."]}, "run_times": {"this_property": ["r²SCAN DFPT Raman tensors and χ⁽²⁾ with their ground state (4 atoms, 6×6×6 k-mesh, 10×10×10 k-mesh for the density and further k-points of its own for the field's response): 2.7 min on 16 vCPUs (AMD EPYC)."]}}